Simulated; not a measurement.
{"formula": "MgSe", "space_group": "F-43m", "property": "Seebeck coefficient against doping and temperature", "of": {"carriers": "holes"}, "method": {"name": "Boltzmann equation at a constant relaxation time, on r²SCAN's bands with spin–orbit coupling and without rVV10", "program": "The DFT code and BoltzTraP2 26.3.1"}, "notes": ["BoltzTraP2 interpolated the bands from 74 k-points that symmetry leaves distinct, and misses further points near the edges by about 1 meV.", "Each mass is that of one parabolic band with as many holes and the same conductivity or Seebeck coefficient.", "While one sign of carrier conducts, the coefficient depends on how the relaxation time changes with energy, and not on its length. The second set of values has scattering in proportion to the density of states, which in doped crystals missed measurements by more, nearly always falling short, and sometimes had the wrong sign.", "Doping only moves the Fermi level in the static crystal's bands, which is crude at 10²¹ per cm³. Phonon drag and polarons are left out, and whether the crystal can be so doped or so heated isn't calculated.", "The remaining notes are on the crystal's structure and ground state.", "The gap in r²SCAN+rVV10 is typically 20 to 30% too narrow, by our tests."], "caution": "Some of these results are doubtful; see the notes after them.", "values": {"net_doping_per_cm3": [1e+18, 1e+19, 1e+20, 1e+21], "seebeck_coefficient_microvolt_per_K": {"300 K": [607, 410, 221, 84], "600 K": [716, 518, 323, 154], "900 K": [785, 587, 391, 210]}, "seebeck_coefficient_with_scattering_by_density_of_states_microvolt_per_K": {"300 K": [543, 346, 162, 43], "600 K": [643, 445, 251, 91], "900 K": [705, 507, 311, 135]}, "conductivity_over_relaxation_time_1e18_per_ohm_m_s": {"300 K": [0.019, 0.19, 1.9, 17], "600 K": [0.017, 0.17, 1.7, 16], "900 K": [0.016, 0.16, 1.6, 16]}, "fermi_level_below_the_valence_band_top_eV": {"300 K": [-0.12, -0.06, 0.01, 0.13], "600 K": [-0.29, -0.17, -0.05, 0.11], "900 K": [-0.5, -0.32, -0.14, 0.07]}, "conductivity_mass_in_electron_masses": {"300 K": [1.5, 1.5, 1.5, 1.7], "600 K": [1.6, 1.6, 1.6, 1.7], "900 K": [1.7, 1.7, 1.7, 1.8]}, "seebeck_mass_in_electron_masses": {"300 K": [2.4, 2.4, 2.5, 2.9], "600 K": [2.8, 2.8, 2.8, 3.2], "900 K": [3.2, 3.2, 3.2, 3.5]}, "highest_power_factor_over_relaxation_time_1e10_W_per_m_K2_s": {"300 K": 12, "600 K": 39, "900 K": 69}, "doping_at_that_power_factor_per_cm3": {"300 K": 8e+20, "600 K": 1e+21, "900 K": 1e+21}, "seebeck_coefficient_at_that_power_factor_microvolt_per_K": {"300 K": 93, "600 K": 154, "900 K": 210}, "with_a_coefficient_of_at_least_100_microvolt_per_K": {"highest_power_factor_over_relaxation_time_1e10_W_per_m_K2_s": {"300 K": 12}, "doping_at_that_power_factor_per_cm3": {"300 K": 7e+20}, "seebeck_coefficient_at_that_power_factor_microvolt_per_K": {"300 K": 100}}, "gap_of_these_bands_eV": 3.26}, "structure": {"cell": {"a": 5.928}, "sites": [["Mg", "4a", 0, 0, 0], ["Se", "4c", 0.25, 0.25, 0.25]], "relaxed_in": "r²SCAN+rVV10", "starting_structure": "a calculated one from the Open Quantum Materials Database"}, "ground_state": {"method": "r²SCAN+rVV10", "program": "dft", "energy_above_hull_meV_per_atom": 24, "magnetic_order": "none"}, "notes_on_the_results": {"notes": ["The bands have a gap of 3.26 eV, against a gap of 3.38 eV without spin–orbit coupling.", "Within 0.3 eV of their top, the valence bands have maxima at Γ (one valley, shared by 2 bands).", "The highest power factor is sought among the dopings of 10¹⁷ to 10²¹ per cm³ that give the coefficient the carriers' own sign, and leave the Fermi level within 0.5 eV of the gap. At 600 and 900 K it is still rising at one of those limits. At 300 K its coefficient is under 100 μV/K in size, so the carriers' own conduction of heat would leave a poor thermoelectric.", "The remaining notes are on the crystal's structure and ground state.", "The crystal lies 24 meV per atom above another structure of this formula, a measured one (COD 9008673) in space group Fm-3m."], "on_the_method": {"known_error": "In our only tests with gaps over 1 eV in r²SCAN, on three oxides and TiCoSb, whose gaps reach 2.2 eV, it fell short of all 14 measured coefficients, typically by a third."}}, "run_times": {"this_property": ["r²SCAN single point, 2 runs (2 atoms): 3 s (9×9×9 k-mesh) and 4 s (6×6×6 k-mesh) on 4 vCPUs (AMD EPYC).", "r²SCAN single point with band energies, 2 runs (2 atoms, 6×6×6 k-mesh): 3 s (bands at 45 k-points) and 5 s (bands at 2 k-points) on 4 vCPUs (AMD EPYC).", "r²SCAN+SOC single point with band energies, 3 runs (2 atoms, 6×6×6 k-mesh): from 4 s (bands at 35 k-points) to 7 s (bands at 57 k-points) on 4 vCPUs (AMD EPYC), summing to 17 s.", "BoltzTraP2, band interpolation and Boltzmann transport (2 atoms, 8 bands, 74 irreducible k-points): 7 s on 4 vCPUs (AMD EPYC).", "BoltzTraP2, band interpolation and search for valleys (2 atoms, 8 bands, 74 irreducible k-points): 5 s on 4 vCPUs (AMD EPYC).", "Together these used 2.9 vCPU-minutes."]}}